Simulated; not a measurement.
{"formula": "Cs2TiBr4Cl2", "space_group": "C2/m", "property": "effective masses", "method": {"name": "r²SCAN+rVV10 without spin–orbit coupling or phonons, as the bare bands' conductivity masses, averaged over each edge's carriers at 300 K", "program": "The DFT code and BoltzTraP2 26.3.1"}, "notes": ["A carrier's mass is the harmonic mean over directions.", "The distance to the next band is the least at one k-point, among the states within 0.1 eV of the edge.", "Values are capped at 50 mₑ. A heavier mass is only rough, and the interpolation's noise can make it far too light.", "Coordinates of k are in the reciprocal axes of the conventional cell.", "The remaining notes are on the crystal's structure and ground state.", "The gap of a halide in r²SCAN+rVV10 is typically 25 to 35% too narrow, by our tests."], "caution": "Some of these results are doubtful; see the notes after them.", "values": {"electron_mass_mₑ": 4.5, "electron_masses_by_direction_mₑ": {"along b": 2.0, "at 9° from c": 9.9, "at 9° from the normal to the bc plane": 14}, "electron_density_of_states_mass_mₑ": 5.4, "effective_density_of_conduction_states_at_300_K_per_cm3": 3.1e+20, "conduction_bottom_at": "zone-boundary point k = (1, 0, 0.5)", "distance_to_the_next_conduction_band_eV": 0.03, "hole_mass_mₑ": 2.4, "hole_masses_by_direction_mₑ": {"along b": 0.98, "along c": 4.4, "along a": "over 50"}, "hole_density_of_states_mass_mₑ": 6.1, "effective_density_of_valence_states_at_300_K_per_cm3": 3.8e+20, "valence_top_at": "near k = (0.78, 0, 0.3)", "distance_to_the_next_valence_band_eV": 0.1}, "structure": {"cell": {"a": 12.672, "b": 7.37, "c": 6.081, "beta": 89.24}, "sites": [["Cs", "4i", 0.3317, 0, 0.2613], ["Ti", "2a", 0, 0, 0], ["Br", "8j", 0.0823, 0.2428, 0.2342], ["Cl", "4i", 0.1512, 0, 0.7747]], "relaxed_in": "r²SCAN+rVV10", "starting_structure": "a calculated one from the Alexandria database"}, "ground_state": {"method": "r²SCAN+rVV10", "program": "dft", "energy_above_hull_meV_per_atom": 23, "magnetic_order": "none"}, "notes_on_the_results": {"notes": ["Holes, whose edge lies at a point near k = (0.78, 0, 0.3): 0.98 mₑ along b, 4.43 along c and 88 along a, with a harmonic mean of 2.38. Their density-of-states mass, with all bands and valleys, is 6.08 mₑ. At the edge's own wavevector, the next band lies 0.31 eV lower. Among the states within 0.1 eV of the edge, that vertical distance falls to about 0.10 eV."], "on_the_method": {"known_error": "We have no test on bands as narrow as its electrons', whose masses depend strongly on the functional, and whose real carriers often hop as small polarons, while in our tests the holes' masses of nine semiconductors were 13% off HSE06's."}}, "run_times": {"this_property": ["r²SCAN+rVV10 single point with band energies, 5 runs (9 atoms, 30 k-points): from 9 s (bands at 57 k-points) to 39 s (bands at 320 k-points) on 16 vCPUs (Intel Xeon), summing to 99 s.", "r²SCAN+rVV10 single point with band energies (9 atoms, 30 k-points, bands at 1 k-point): 10 s on 4 vCPUs (Intel Xeon).", "BoltzTraP2, band interpolation and Boltzmann transport (9 atoms, 9 bands, 560 irreducible k-points): 7 s on 4 vCPUs (AMD EPYC).", "Together these used 28 vCPU-minutes."]}}